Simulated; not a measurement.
{"formula": "MgCdTe2", "space_group": "P3m1", "property": "Seebeck coefficient against doping and temperature", "of": {"carriers": "holes"}, "method": {"name": "Boltzmann equation at a constant relaxation time, on r²SCAN's bands with spin–orbit coupling and without rVV10", "program": "The DFT code and BoltzTraP2 26.3.1", "known_error": "In our only tests with gaps over 1 eV in r²SCAN, on three oxides and TiCoSb, whose gaps reach 2.2 eV, it fell short of all 14 measured coefficients, typically by a third."}, "notes": ["BoltzTraP2 interpolated the bands from 256 k-points that symmetry leaves distinct, and misses further points near the edges by about 2 meV.", "Each mass is that of one parabolic band with as many holes and the same conductivity or Seebeck coefficient.", "The values without an axis are for grains of all orientations side by side.", "While one sign of carrier conducts, the coefficient depends on how the relaxation time changes with energy, and not on its length. The second set of values has scattering in proportion to the density of states, which in doped crystals missed measurements by more, nearly always falling short, and sometimes had the wrong sign.", "The highest power factor is sought among the dopings of 10¹⁷ to 10²¹ per cm³ that give the coefficient the carriers' own sign, and leave the Fermi level within 0.5 eV of the gap.", "Doping only moves the Fermi level in the static crystal's bands, which is crude at 10²¹ per cm³. Phonon drag and polarons are left out, and whether the crystal can be so doped or so heated isn't calculated.", "The remaining notes are on the crystal's structure and ground state.", "The gap in r²SCAN+rVV10 is typically 20 to 30% too narrow, by our tests.", "With spin–orbit coupling a gap in r²SCAN+rVV10 is usually too narrow, so it needn't be nearer the real one than the gap without."], "caution": "Some of these results are doubtful; see the notes after them.", "structure": {"cell": {"a": 4.405, "c": 7.344}, "sites": [["Mg", "1a", 0, 0, 0], ["Cd", "1b", "1/3", "2/3", 0.4666], ["Te", "1b", "1/3", "2/3", 0.841], ["Te", "1c", "2/3", "1/3", 0.2866]], "relaxed_in": "r²SCAN+rVV10", "starting_structure": "a calculated one from the Alexandria database"}, "values": {"net_doping_per_cm3": [1e+18, 1e+19, 1e+20, 1e+21], "seebeck_coefficient_microvolt_per_K": {"300 K": [561, 364, 175, 42], "600 K": [640, 442, 247, 81], "900 K": [676, 489, 293, 117]}, "seebeck_coefficient_with_scattering_by_density_of_states_microvolt_per_K": {"300 K": [501, 310, 145, 23], "600 K": [599, 402, 210, 48], "900 K": [626, 445, 250, 72]}, "seebeck_coefficient_by_axis_microvolt_per_K": {"a": {"300 K": [561, 366, 181, 45], "600 K": [648, 450, 255, 87], "900 K": [681, 498, 302, 124]}, "c": {"300 K": [561, 363, 167, 37], "600 K": [631, 432, 236, 73], "900 K": [670, 477, 281, 106]}}, "conductivity_over_relaxation_time_1e18_per_ohm_m_s": {"300 K": [0.025, 0.25, 2.6, 27], "600 K": [0.026, 0.26, 2.7, 26], "900 K": [0.026, 0.26, 2.6, 25]}, "conductivity_over_relaxation_time_by_axis_1e18_per_ohm_m_s": {"a": {"300 K": [0.02, 0.2, 2.1, 24], "600 K": [0.022, 0.22, 2.2, 24], "900 K": [0.023, 0.23, 2.3, 23]}, "c": {"300 K": [0.036, 0.36, 3.7, 32], "600 K": [0.035, 0.35, 3.5, 31], "900 K": [0.034, 0.33, 3.3, 29]}}, "undoped_seebeck_coefficient_microvolt_per_K": {"600 K": -622, "900 K": -430}, "undoped_seebeck_coefficient_with_scattering_by_density_of_states_microvolt_per_K": {"600 K": -791, "900 K": -550}, "undoped_seebeck_coefficient_by_axis_microvolt_per_K": {"a": {"600 K": -776, "900 K": -533}, "c": {"600 K": -223, "900 K": -152}}, "undoped_conductivity_over_relaxation_time_1e18_per_ohm_m_s": {"600 K": 4e-05, "900 K": 0.0048}, "undoped_conductivity_over_relaxation_time_by_axis_1e18_per_ohm_m_s": {"a": {"600 K": 4.3e-05, "900 K": 0.0052}, "c": {"600 K": 3.3e-05, "900 K": 0.0038}}, "undoped_carriers_of_each_sign_per_cm3": {"600 K": 380000000000000.0, "900 K": 4.7e+16}, "fermi_level_below_the_valence_band_top_eV": {"300 K": [-0.1, -0.04, 0.04, 0.24], "600 K": [-0.25, -0.13, 0.0, 0.23], "900 K": [-0.43, -0.25, -0.06, 0.21]}, "conductivity_mass_in_electron_masses": {"300 K": [1.1, 1.1, 1.1, 1.1], "600 K": [1.1, 1.1, 1.1, 1.1], "900 K": [1.1, 1.1, 1.1, 1.1]}, "seebeck_mass_in_electron_masses": {"300 K": [1.7, 1.7, 1.7, 1.4], "600 K": [1.6, 1.6, 1.5, 1.4], "900 K": [1.5, 1.5, 1.5, 1.5]}, "highest_power_factor_over_relaxation_time_1e10_W_per_m_K2_s": {"300 K": 8.1, "600 K": 20, "900 K": 35}, "doping_at_that_power_factor_per_cm3": {"300 K": 1e+20, "600 K": 4e+20, "900 K": 7e+20}, "seebeck_coefficient_at_that_power_factor_microvolt_per_K": {"300 K": 145, "600 K": 146, "900 K": 142}, "gap_of_these_bands_eV": 1.29}, "ground_state": {"method": "r²SCAN+rVV10", "program": "dft", "energy_above_hull_meV_per_atom": 77, "magnetic_order": "none"}, "notes_on_the_results": {"notes": ["The undoped crystal's own electrons and holes change the coefficient by 10 μV/K or more up to 10¹⁸ per cm³ at 900 K, and the second set's often at heavier doping and lower temperature too. Those values hang on the gap, and on giving electrons and holes the same relaxation time. r²SCAN usually makes a gap too narrow. HSE06 gives these bands a gap of 1.52 eV.", "The bands have a gap of 1.29 eV, against a gap of 1.56 eV without spin–orbit coupling.", "Within 0.3 eV of their top, the valence bands have maxima at Γ (one valley) and at Γ (one valley, in one spin–orbit branch, 0.05 eV lower). Where the coupling parts the spins, a valley that is named for a point may lie beside it.", "The undoped values hang on the gap, and the coefficient above all on the assumption that electrons and holes have the same relaxation time. At 600 and 900 K they hold only for a perfect crystal, since a real one's defects can outnumber so few carriers. At 600 K the coefficient can be tens of μV/K off, since the sums count no state over 18 kT from the Fermi level. At 300 K the gap is too wide for the sums to give them.", "The remaining notes are on the crystal's structure and ground state.", "Another structure of this formula, one from the Materials Project in space group R3m, lies 75 meV per atom below the crystal."]}, "run_times": {"this_property": ["r²SCAN single point, 2 runs (4 atoms): 7 s (75 k-points) and 10 s (375 k-points) on 4 vCPUs (AMD EPYC).", "r²SCAN single point with band energies, 3 runs (4 atoms, 75 k-points): from 7 s (bands at 31 k-points) to 13 s (bands at 69 k-points) on 4 vCPUs (AMD EPYC), summing to 29 s.", "r²SCAN+SOC single point with band energies (4 atoms, 75 k-points, bands at 44 k-points): 32 s on 4 vCPUs (Intel Xeon).", "r²SCAN+SOC single point with band energies, 2 runs (4 atoms, 75 k-points): 8 s (bands at 129 k-points) and 18 s (bands at 119 k-points) on 16 vCPUs.", "BoltzTraP2, band interpolation and Boltzmann transport (4 atoms, 12 bands, 256 irreducible k-points): 7 s on 4 vCPUs (AMD EPYC).", "BoltzTraP2, band interpolation and search for valleys (4 atoms, 12 bands, 256 irreducible k-points): 4 s on 4 vCPUs (AMD EPYC).", "Together these used 13 vCPU-minutes."]}}